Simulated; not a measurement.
{"formula": "MoBr2Cl2", "space_group": "C2/m", "property": "band gap", "method": {"name": "HSE06, without phonons or spin–orbit coupling", "program": "dft", "known_error": "In our one test on a magnet of a 4d or 5d metal HSE06's gap was about 2 eV wider than the measured one, and in 44 magnetic insulators of 3d metals it missed by 0.7 eV on average."}, "notes": ["Whether the gap is direct is judged in the zone of the magnetic cell, which is twice as large as the crystal's primitive cell and folds its bands.", "An atomic sphere holds only a third to three quarters of a 4d or 5d ion's spin.", "The remaining notes are on the crystal's structure and ground state.", "r²SCAN+U+rVV10 can choose the wrong magnetic order, or give one to a crystal that really has none.", "With a U, an order of the d orbitals can distort a crystal far more than it really does."], "caution": "The crystal's structure or ground state is in some doubt; see the notes after the results.", "structure": {"cell": {"a": 11.422, "b": 8.09, "c": 7.485, "beta": 129.23}, "sites": [["Mo", "4i", -0.0003, 0, -0.247], ["Br", "4i", 0.208, 0, 0.2043], ["Br", "4i", 0.2022, 0, 0.6988], ["Cl", "8j", -0.0001, 0.2862, 0.2466]], "relaxed_in": "r²SCAN+U+rVV10 (U = 2.7 eV on Mo)", "starting_structure": "a calculated one from the Open Quantum Materials Database"}, "values": {"band_gap_eV": 1.24, "gap_type": "indirect", "least_direct_gap_eV": 1.27, "sizes_of_the_largest_moments_within_atomic_spheres_μB": {"Mo": 1.35}}, "ground_state": {"method": "r²SCAN+U+rVV10", "program": "dft", "energy_above_hull_meV_per_atom": 116, "band_gap_eV": 0.77, "magnetic_order": "antiferromagnetic"}, "notes_on_the_results": {"notes": ["The remaining notes are on the crystal's structure and ground state.", "A U works against bonds between atoms of Mo or W, and favours moments in their place. In this crystal, atoms of Mo or W have moments, and their polyhedra share edges or faces. Not all such neighbours really bond. But if these do, their moments, their couplings and the gap may be false, and a form with shorter bonds may be more stable.", "The gap in r²SCAN+U+rVV10 may be too narrow, but a U on Mo or W can also open a gap in a crystal that is really a metal."]}, "run_times": {"this_property": ["HSE06 single point with band energies, 2 runs (20 atoms, 18 k-points, bands at 6 k-points, spin-polarised): 59 to 86 s each on 32 vCPUs (Intel Xeon).", "PBEsol+U single point, 2 runs (20 atoms, 6 k-points, spin-polarised): 9 to 15 s each on 4 vCPUs (Intel Xeon).", "PBEsol+U search for the lowest filling of the orbitals (20 atoms, 6 k-points, spin-polarised, light settings): 2.4 min on 4 vCPUs (Intel Xeon).", "Together these used 89 vCPU-minutes."]}}